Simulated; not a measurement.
{"formula": "Cs2LaU3O12", "space_group": "R-3m", "property": "band gap", "method": {"name": "HSE06, without phonons or spin–orbit coupling", "program": "dft", "known_error": "In our tests HSE06 and r²SCAN disagreed on which magnets are half-metals, as on Co₂MnSi and Co₂FeSi, and we have no test of one spin's gap against measurement."}, "notes": ["HSE06 exaggerates a metal's splitting of the spins, and can make a half-metal of one that really has no such gap, or no moments.", "The calculation keeps the crystal's symmetry, so it could miss a gap that needs orbitals or charges to order, or atoms to pair.", "The remaining notes are on the crystal's structure and ground state.", "Without a U, r²SCAN can turn an insulating oxide or halide with moments into a metal.", "r²SCAN can give a metal moments that are too large, or that the real one lacks, and can choose the wrong order."], "caution": "The crystal's structure or ground state is in some doubt; see the notes after the results.", "values": {"band_gap_eV": 0.0, "gap_of_one_spin_eV": 3.88}, "structure": {"cell": {"a": 8.127, "c": 19.088}, "sites": [["Cs", "6c", 0, 0, 0.3844], ["La", "3a", 0, 0, 0], ["U", "9d", 0.5, 0, 0.5], ["O", "18h", 0.1258, 0.8742, 0.176], ["O", "18h", 0.1469, 0.8531, 0.9344]], "relaxed_in": "r²SCAN", "starting_structure": "a calculated one from the Alexandria database"}, "ground_state": {"method": "r²SCAN", "program": "dft", "energy_above_hull_meV_per_atom": 81, "band_gap_eV": 0.0, "band_gap_with_spin_orbit_eV": 0.0, "magnetic_order": "ferromagnetic", "kind_of_order_is_decided_in_this_method": false}, "notes_on_the_results": {"notes": ["The bands touch, cross or nearly do, so any gap is under 0.05 eV.", "The band edges aren't followed once the gap has closed, so how far the bands overlap or have crossed is unknown.", "It is a half-metal in HSE06: the majority spin has a gap of 3.88 eV, with the Fermi level about 0.3 eV above the gap's lower edge.", "In r²SCAN it isn't a half-metal.", "The remaining notes are on the crystal's structure and ground state.", "The magnetic order is undecided, since the lowest states are too close to rank with confidence.", "The ground state's Fermi level lies about 0.2 eV below a gap of about 2.1 eV, with 1 hole between them for every 18 atoms.", "The moments vanish in a run with spin–orbit coupling, so the magnetic order that is given may exist only without it."]}, "run_times": {"this_property": ["HSE06 single point with band energies (18 atoms, 50 k-points, bands at 8 k-points, spin-polarised): 6.8 min on 16 vCPUs (AMD EPYC).", "PBEsol+U single point, 2 runs (18 atoms, 9 k-points, spin-polarised): 20 to 26 s each on 4 vCPUs (Intel Xeon).", "HSE06 single point (18 atoms, 50 k-points, spin-polarised): 1.9 min on 16 vCPUs (AMD EPYC).", "Together these used 2.4 vCPU-hours."]}}